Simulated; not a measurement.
{"formula": "Y4SbAs2Se", "space_group": "P2/m", "property": "plasma frequency and Fermi velocity", "method": {"name": "r²SCAN+rVV10", "program": "The DFT code and BoltzTraP2 26.3.1", "known_error": "In our tests on 28 metals, its plasma frequencies missed the measured ones by 13% in the median and were mostly too high, most of all in the magnets Fe and FeSn, at 1.7 and 2.6 times the measured."}, "notes": ["BoltzTraP2 interpolated the bands from 732 irreducible k-points. The sums over the Fermi surface are at 300 K, without spin–orbit coupling. The plasma frequency is Drude's, unscreened. All electrons are taken to have one mean free path λ, which isn't calculated. Correlations that make electrons heavier are left out."], "structure": {"cell": {"a": 7.197, "b": 4.153, "c": 7.237, "beta": 109.28}, "sites": [["Y", "2m", 0.2475, 0, 0.736], ["Y", "2n", 0.2579, 0.5, 0.2651], ["Sb", "1a", 0, 0, 0], ["As", "1f", 0, 0.5, 0.5], ["As", "1g", 0.5, 0, 0.5], ["Se", "1e", 0.5, 0.5, 0]], "relaxed_in": "r²SCAN+rVV10", "starting_structure": "a calculated one from the Alexandria database"}, "values": {"plasma_frequency_eV": 3.75, "rms_fermi_velocity_1e5_m_per_s": 7.78, "resistivity_times_mean_free_path_1e-16_ohm_m2": 27.4, "lowest_plasma_frequency_eV": 3.67, "highest_plasma_frequency_eV": 3.79, "resistivity_times_mean_free_path_along_best_axis_1e-16_ohm_m2": 27.0, "resistivity_times_mean_free_path_along_worst_axis_1e-16_ohm_m2": 28.1}, "ground_state": {"method": "r²SCAN+rVV10", "program": "dft", "energy_above_hull_meV_per_atom": 18, "magnetic_order": "none"}, "notes_on_the_results": {"notes": ["The plasma frequency is 3.79 eV at 6° from a, 3.78 along b and 3.67 at 6° from the normal to the ab plane, with a root mean square of 3.75. On their own k-mesh, these sums have 0.23 states per eV and atom at the Fermi level.", "The resistivity times λ is 27.0 × 10⁻¹⁶ Ω m² along b, 27.1 normal to the bc plane and 28.1 along c, with a harmonic mean of 27.4."]}, "run_times": {"this_property": ["r²SCAN+rVV10 single point with band energies, 5 runs (8 atoms, 240 k-points): from 12 s (bands at 110 k-points) to 20 s (bands at 732 k-points) on 16 vCPUs (AMD EPYC), summing to 75 s.", "BoltzTraP2, band interpolation and Boltzmann transport, 3 runs (8 atoms, 2 bands): from 3 s (110 irreducible k-points) to 5 s (732 irreducible k-points) on 4 vCPUs (AMD EPYC), summing to 11 s.", "Together these used 21 vCPU-minutes."]}}